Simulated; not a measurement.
{"formula": "Sc8CS4", "space_group": "R-3m", "property": "Bader charges", "method": {"name": "r²SCAN, with Bader's analysis of the density", "program": "our DFT code", "known_error": "In our tests on over 100 crystals, our DFT code's and VASP's mean charges of an element differed by 0.01 e in the median, and by about 0.3 e at most, in perchlorates, where our DFT code's match a calculation with all the electrons."}, "notes": ["Sites are numbered by element in the order of the structure's list, and are given only where an element's atoms differ by 0.05 e or more.", "A Bader charge is not an oxidation state: in a salt it's usually smaller, and in an alloy it also counts how the atoms share the space.", "Our own script averages the atoms' charges, and gives any maximum of the density on a bond between two like atoms of a non-metal or metalloid to those atoms.", "Electrons between the atoms, as in an electride, count as an atom's unless the density has a maximum there."], "values": {"mean_charges_e": {"Sc": 1.16, "C": -2.48, "S": -1.7}, "charges_of_unlike_sites_e": {"Sc1": 0.87, "Sc2": 1.26, "S1": -1.62, "S2": -1.73}, "mean_basin_volumes_Å3": {"Sc": 16.1, "C": 19.6, "S": 24.7}}, "structure": {"cell": {"a": 7.058, "c": 17.206}, "sites": [["Sc", "6c", 0, 0, 0.2523], ["Sc", "18h", 0.1569, 0.8431, 0.0741], ["C", "3a", 0, 0, 0], ["S", "3b", 0, 0, 0.5], ["S", "9d", 0.5, 0, 0.5]], "relaxed_in": "r²SCAN", "starting_structure": "a calculated one from the Alexandria database"}, "ground_state": {"method": "r²SCAN", "program": "our DFT code", "energy_above_hull_meV_per_atom": 34, "magnetic_order": "none"}, "run_times": {"this_property": ["Our DFT code, r²SCAN single point with Bader charges (13 atoms, 7×7×7 k-mesh): 32 s on 4 vCPUs (AMD EPYC)."]}}